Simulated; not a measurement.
{"formula": "Tl2SnS3", "space_group": "C2/m", "property": "dielectric response", "method": {"name": "r²SCAN perturbation theory for the field, and r²SCAN+rVV10 finite displacements for the vibrations, at 0 K", "program": "dft", "known_error": "In our tests against measurements, in r²SCAN, electronic permittivities of main-group and closed-shell compounds were typically 4% too high (65 crystals)."}, "notes": ["In our tests on crystals that have gaps under 1.5 eV and no Pb or Bi, the electronic permittivity was up to 40% off.", "The indices and the reflectance, at normal incidence, hold well below the gap and above the vibrations, and the polarisability is by Clausius and Mossotti's relation. A single permittivity is a mean over directions, and the single index and the reflectance follow from the mean electronic permittivity. The principal indices are listed lowest first, and the birefringence is their spread.", "Tensors have x along a and y in the plane of a and b, and a Born tensor is that of the atom at its site's listed position, with a row for each direction of the field. An element's sites are numbered in the structure's order.", "The listed frequencies are harmonic, at Γ and transverse, with each degenerate set given once. Stability away from Γ wasn't calculated.", "The values leave out spin–orbit coupling.", "The remaining notes are on the crystal's structure and ground state.", "A real form can lie above another if it is made at high pressure or temperature. DFT can also misrank two forms, as r²SCAN puts rutile above anatase, and hcp Co above bcc.", "Without spin–orbit coupling, a narrow gap in r²SCAN+rVV10 of a compound of Sb, Te, Hg or Tl can be too wide as well as too narrow.", "With spin–orbit coupling a gap in r²SCAN+rVV10 is usually too narrow, so it needn't be nearer the real one than the gap without."], "caution": "Some of these results are doubtful; see the notes after them.", "structure": {"cell": {"a": 22.97, "b": 3.851, "c": 7.376, "beta": 93.69}, "sites": [["Tl", "4i", 0.0076, 0, 0.2535], ["Tl", "4i", 0.1614, 0, 0.7854], ["Sn", "4i", 0.3496, 0, 0.7224], ["S", "4i", 0.2172, 0, 0.2815], ["S", "4i", 0.4099, 0, 0.4742], ["S", "4i", 0.4139, 0, 0.9874]], "relaxed_in": "r²SCAN+rVV10", "starting_structure": "a measured one from the Crystallography Open Database"}, "values": {"static_permittivity": null, "electronic_permittivity": 7.57, "ionic_permittivity": null, "refractive_index": 2.75, "principal_refractive_indices": [2.683, 2.782, 2.785], "birefringence": 0.102, "reflectance_below_the_gap": 0.218, "electronic_polarisability_Å3_per_formula_unit": 26.7, "static_permittivity_tensor": null, "electronic_permittivity_tensor": [[7.56, 0, -0.26], [0, 7.76, 0], [-0.26, 0, 7.38]], "born_charges_e": [{"site": "Tl1", "mean": 2.16, "tensor": [[2.17, 0, -0.02], [0, 2.11, 0], [-0.06, 0, 2.19]]}, {"site": "Tl2", "mean": 2.05, "tensor": [[1.7, 0, -0.11], [0, 2.12, 0], [-0.07, 0, 2.33]]}, {"site": "Sn", "mean": 3.16, "tensor": [[2.72, 0, 0.06], [0, 3.5, 0], [0.02, 0, 3.25]]}, {"site": "S1", "mean": -2.1, "tensor": [[-1.82, 0, -0.12], [0, -3.12, 0], [-0.07, 0, -1.35]]}, {"site": "S2", "mean": -2.6, "tensor": [[-2.29, 0, -0.02], [0, -2.29, 0], [-0.2, 0, -3.22]]}, {"site": "S3", "mean": -2.67, "tensor": [[-2.48, 0, 0.21], [0, -2.32, 0], [0.38, 0, -3.2]]}], "infrared_active_frequencies_cm-1": [9, 32, 45, 47, 64, 78, 86, 104, 113, 130, 179, 284, 307, 348, 369], "permittivity_that_each_adds": null, "other_optical_frequencies_cm-1": [22, 23, 31, 33, 45, 48, 53, 62, 75, 86, 103, 114, 134, 192, 289, 313, 349, 371], "highest_polar_longitudinal_frequency_cm-1": 380}, "ground_state": {"method": "r²SCAN+rVV10", "program": "dft", "energy_above_hull_meV_per_atom": 18, "magnetic_order": "none"}, "notes_on_the_results": {"notes": ["The least direct gap is only 1.11 eV in r²SCAN+rVV10, whose gaps are usually too narrow, so the electronic permittivity and the figures that grow with it may be too large. In our tests r²SCAN's ε∞ was 7% above measurement in GaAs, but 29% in Cu₂O, whose band edge has d states.", "The static permittivity is too unsure to count as a result. A polar vibration, at 9 cm⁻¹, is too near zero to tell whether the crystal would distort, since for such a vibration a real frequency under 20 cm⁻¹ can't be told from an imaginary one. As calculated, the static permittivity would be 24.2 along b, and from 13.8 to 212 in the plane of a and c, with a mean of 83.5. The polar vibrations' mean frequency, weighted by what each adds and taken over inverse squares, is only roughly 9 cm⁻¹.", "The lowest optical vibration's kinetic energy is 78% Tl and 13% Sn, and the highest one's 77% S and 23% Sn.", "The structure's symmetry forbids piezoelectricity.", "The remaining notes are on the crystal's structure and ground state.", "The crystal lies 18 meV per atom above another structure of this formula, one from our own calculations in space group Pnma."]}, "run_times": {"this_property": ["r²SCAN+rVV10 finite-difference Γ-point phonons with their ground state, 2 runs (12 atoms): 2.2 min (80 k-points) and 5.5 min (320 k-points) on 16 vCPUs (AMD EPYC).", "r²SCAN DFPT permittivity and Born charges with their ground state (12 atoms, 80 k-points, further k-points of its own for the field's response): 91 s on 16 vCPUs (AMD EPYC).", "Together these used 2.5 vCPU-hours."]}}